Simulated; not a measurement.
{"formula": "Ca4LuO(BO3)3", "space_group": "Cm", "property": "Bader charges", "method": {"name": "r²SCAN, with Bader's analysis of the density", "program": "our DFT code", "known_error": "In our tests on over 100 crystals, our DFT code's and VASP's mean charges of an element differed by 0.01 e in the median, and by about 0.3 e at most, in perchlorates, where our DFT code's match a calculation with all the electrons."}, "notes": ["Sites are numbered by element in the order of the structure's list, and are given only where an element's atoms differ by 0.05 e or more.", "A Bader charge is not an oxidation state: in a salt it's usually smaller, and in an alloy it also counts how the atoms share the space.", "Our own script averages the atoms' charges, and gives any maximum of the density on a bond between two like atoms of a non-metal or metalloid to those atoms.", "The remaining notes are on the crystal's structure and ground state.", "The gap in r²SCAN is typically 20 to 30% too narrow, by our tests."], "structure": {"cell": {"a": 8.043, "b": 15.949, "c": 3.487, "beta": 101.05}, "sites": [["Ca", "4b", 0, 0.1116, 0], ["Ca", "4b", 0.1177, 0.3172, 0.3208], ["Lu", "2a", 0.3632, 0, 0.6772], ["B", "2a", 0.7293, 0, 0.3715], ["B", "4b", 0.306, 0.1935, 0.752], ["O", "2a", 0.1943, 0, 0.1], ["O", "2a", 0.5545, 0, 0.2754], ["O", "4b", 0.146, 0.1745, 0.5559], ["O", "4b", 0.3158, 0.4253, 0.4194], ["O", "4b", 0.3318, 0.2677, 0.9531], ["O", "4b", 0.4395, 0.1386, 0.7441]], "relaxed_in": "r²SCAN", "starting_structure": "a calculated one from the Open Quantum Materials Database"}, "values": {"mean_charges_e": {"Ca": 1.61, "Lu": 2.24, "B": 2.4, "O": -1.59}, "charges_of_unlike_sites_e": {"O1": -1.47, "O2": -1.59, "O3": -1.61, "O4": -1.61, "O5": -1.61, "O6": -1.59}, "mean_basin_volumes_Å3": {"Ca": 11.7, "Lu": 12.4, "B": 1.6, "O": 15.5}}, "ground_state": {"method": "r²SCAN", "program": "our DFT code", "energy_above_hull_meV_per_atom": 7, "magnetic_order": "none"}, "run_times": {"this_property": ["Our DFT code, r²SCAN single point with Bader charges (18 atoms, 192 k-points): 18 s on 16 vCPUs (AMD EPYC)."]}}